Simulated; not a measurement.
{"material": "Hf0.5Zr0.5O2 with Ti on 6.25% of the cation sites, as a (001) film at -2% biaxial strain", "series": ["Hf0.5Zr0.5O2 with 2 X on cation sites, in a cell of 32 formula units, as a (001) film at -2% strain: the element X changes", "Hf0.5Zr0.5O2 with 2 Ti on cation sites, in a cell of 32 formula units, as a (001) film: the strain changes", "Fluorite oxides with 2 Ti on cation sites, in a cell of 32 formula units, as a (001) film at -2% strain: the host changes", "Hf0.5Zr0.5O2 with n Ti on cation sites, in a cell of 32 formula units, as a (001) film at -2% strain: the number n changes"], "method": "Plane-wave PAW DFT in our DFT code, with static nuclei, in a neutral periodic cell of 32 formula units, Hf15Zr15Ti2O64. Structures were searched with the learned potential PET-MAD, which also proposed the steps, and relaxed on r²SCAN+rVV10's forces at the k-point (¼, ¼, ¼). Values in r²SCAN, PBEsol and LDA are each relaxed again in that functional, on its own lattice, and HSE06's are single points on the r²SCAN+rVV10 structures. Energies, gaps and charges are taken on four k-points that include Γ, after a search for lower electronic states, which also tries spin in the main method, and in the others if the gap is narrow. A gap is between the last filled and the first empty level there, a defect's included. The smooth cutoff is centred at 570 eV, or 510 eV in HSE06. The film is a bulk cell with no surfaces, whose plane is held at this strain from the same composition's stress-free polar phase (positive is tensile). It can stretch and shear out of that plane. The polar phase's long axis is a, its polar and spacer layers alternate along b, and its polar axis is c. Space groups are those of the pure oxides. The starting state was tested for a plateau by relaxing its atoms further, towards 0.001 eV/Å, and then its cell if they moved, and any fall of over 0.5 meV per formula unit was kept. The reversed states and any minimum on a route weren't tested so. The cations are in one fixed quasi-random arrangement. Coordinations are Hoppe's effective ones, with their weighted bond lengths. The dopants' and vacancies' sites aren't searched again in the reversed state, so it can differ in energy. Uniform reversal is a climbing elastic band on which the rows of anions along c are held in step, as is the ions' net shift along a and b. The atoms are otherwise free. A barrier is its top over the starting state. That top wasn't tested for a second unstable direction, so a lower way may lie beside it. The polarisation is half the charge that a reversal moves along c, by Berry phases. Those phases, and the images' and the reversed state's energies, are at (¼, ¼, ¼). The steepest slope is the field along c at which the band's own path would run downhill throughout. Nothing is relaxed in a field, so it only estimates the intrinsic coercive field. Real films switch by nuclei and moving walls, at lower fields. The free path holds no atoms, and its barrier depends on the cell's size. It was searched with PET-MAD, on which its way between the saddles rests. The other methods have only the saddle that is highest in the main one.", "known_errors": ["The checks against measurements give mean differences, for r²SCAN+rVV10 unless another method is named. Our marks were set beforehand. A value's is in brackets, and changes between compositions or stresses have to be within 50% of their size, with 80% going the right way.", "The polarisation by the tetragonal route, against spontaneous ones inferred from Y-doped HfO2 films: 12% off on 3 values (mark 20%). This met our marks.", "That polarisation, against √3 times the remanent one of (111) HfO2 films with Ce, Y or Zr: 2.1 times as large on 5 values (mark 20%); the changes are 46% off; 2 of 2 go the right way. This missed our marks. A remanent value counts only the part of a film that is polar and switches.", "The steepest slope of a uniform reversal's energy against its polarisation, on the route where it's least, against the coercive fields along c of (111) HfO2 films with Ce, Y or Zr: 7.7 times as large on 5 values (mark 50%). This missed our marks. Films switch by nuclei and moving walls.", "Barriers have no measured values. Other dopants weren't checked, nor the effects of vacancies or strain.", "VASP's r²SCAN+rVV10 differs by 4% on 22 barriers (of 74 meV per formula unit on average).", "In undoped crystals, on 24 barriers (of 106 meV per formula unit on average), the differences from the RPA are 5% for r²SCAN+rVV10, 7% for r²SCAN, 5% for PBEsol, 9% for LDA and 12% for HSE06.", "The free path is searched twice, the second time harder, and the lower sound one is kept. ", "Our DFT code warns that the Berry phases' mesh is coarse, but 2×2×4 k-points changed 15 polarisations by 0.3% at most.", "Another quasi-random arrangement of the dopants changed 48 uniform barriers by 11% on average, and 37 meV per formula unit at most."], "doubts": ["Some of these results are doubtful; see the notes after them."], "starting_state": {"r²SCAN+rVV10": {"a_b_c_A": [5.138, 4.918, 5.114], "angles_deg": [90.1, 90.0, 90.0], "volume_per_cation_site_A3": 32.31, "by_element": {"Ti": {"coordination": 6.3, "bond_A": 2.02, "bader_charge_e": 2.36}, "Hf": {"coordination": 6.8, "bond_A": 2.115, "bader_charge_e": 2.72}, "Zr": {"coordination": 6.8, "bond_A": 2.127, "bader_charge_e": 2.69}, "O": {"coordination": 3.4, "bond_A": 2.111, "bader_charge_e": -1.34}}, "mean_anion_shifts_from_fluorite_A": {"tetragonal_along_a": 0.344, "polar_along_c": 0.304, "antipolar_along_c": 0.303}, "mean_stress_in_the_plane_GPa": -9.9}, "gap_eV": {"r²SCAN+rVV10": 3.45, "HSE06": 4.74}}, "uniform_reversal": {"by the tetragonal structure": {"motion": "The threefold oxygens go back through their fluorite sites, and the same layers end polar.", "barrier_meV_per_formula_unit": {"r²SCAN+rVV10": 66.6, "PBEsol": 61.7, "LDA": 60.1, "HSE06": 58.7}, "polarisation_uC_per_cm2": {"r²SCAN+rVV10": 61.5, "r²SCAN": 59.4, "PBEsol": 61.9, "LDA": 63.4}, "steepest_slope_as_a_field_there_and_back_MV_per_cm": {"r²SCAN+rVV10": [13.9, 15.8], "PBEsol": [13.9, 15.4], "LDA": [14.0, 15.2]}, "reversed_state's_energy_meV_per_formula_unit": {"r²SCAN+rVV10": 2.7, "r²SCAN": 2.7, "PBEsol": 2.3, "LDA": 2.5}, "no_field": "In r²SCAN the band takes another way, or is too irregular for one.", "r²SCAN+rVV10": {"tetragonal_minimum": "yes", "anions'_mean_travel_against_the_cations_A": 0.609, "effective_charge_of_an_anion_over_that_travel_e": -2.04, "images": {"charge_switched_uC_per_cm2": [0.0, 8.0, 15.9, 24.5, 34.3, 45.8, 60.9, 76.4, 90.6, 98.6, 107.0, 115.0, 123.0], "energy_meV_per_formula_unit": [0.0, 9.3, 30.3, 50.7, 58.8, 51.7, 43.3, 54.2, 66.7, 59.9, 38.2, 13.7, 2.7], "largest_force_left_eV_per_A": 0.03}}, "top": {"r²SCAN+rVV10": {"a_b_c_A": [5.138, 4.918, 5.125], "angles_deg": [89.7, 90.1, 90.0], "volume_per_cation_site_A3": 32.37, "by_element": {"Ti": {"coordination": 4.9, "bond_A": 1.94, "bader_charge_e": 2.35}, "Hf": {"coordination": 6.5, "bond_A": 2.111, "bader_charge_e": 2.73}, "Zr": {"coordination": 6.5, "bond_A": 2.121, "bader_charge_e": 2.69}, "O": {"coordination": 3.2, "bond_A": 2.103, "bader_charge_e": -1.34}}, "mean_anion_shifts_from_fluorite_A": {"tetragonal_along_a": 0.289, "polar_along_c": -0.135, "antipolar_along_c": -0.094}, "mean_stress_in_the_plane_GPa": -11.0}, "gap_eV": {"r²SCAN+rVV10": 3.61, "HSE06": 4.9}}}, "with the layers changing roles": {"motion": "The spacer layers turn polar as the polar ones turn into spacers. Halfway is the Pbcn structure, or the tetragonal one where the antipolar shift vanishes.", "barrier_meV_per_formula_unit": {"r²SCAN+rVV10": 68.6, "r²SCAN": 66.9, "PBEsol": 63.7, "LDA": 60.1, "HSE06": 62.7}, "polarisation_uC_per_cm2": {"r²SCAN+rVV10": 61.4, "r²SCAN": 59.4, "PBEsol": 61.8, "LDA": 63.4}, "steepest_slope_as_a_field_there_and_back_MV_per_cm": {"r²SCAN+rVV10": [16.0, 16.1], "r²SCAN": [15.4, 15.6], "PBEsol": [15.6, 15.7], "LDA": [15.1, 15.4]}, "reversed_state's_energy_meV_per_formula_unit": {"r²SCAN+rVV10": 0.2, "r²SCAN": 0.1, "PBEsol": 0.1, "LDA": 0.1}, "antipolar_shift_near_halfway_A": {"r²SCAN+rVV10": 0.01, "r²SCAN": 0.01, "PBEsol": 0.01, "LDA": 0.01}, "r²SCAN+rVV10": {"anions'_mean_travel_against_the_cations_A": 0.608, "effective_charge_of_an_anion_over_that_travel_e": -2.04, "images": {"charge_switched_uC_per_cm2": [0.0, 9.3, 20.3, 35.1, 42.9, 52.4, 61.6, 71.3, 80.4, 88.1, 103.0, 113.6, 122.9], "energy_meV_per_formula_unit": [0.0, 13.6, 47.5, 67.7, 64.4, 58.0, 56.0, 58.8, 65.3, 68.6, 46.8, 13.8, 0.2], "largest_force_left_eV_per_A": 0.03}}, "top": {"r²SCAN+rVV10": {"a_b_c_A": [5.138, 4.918, 5.117], "angles_deg": [90.2, 89.9, 90.0], "volume_per_cation_site_A3": 32.33, "by_element": {"Ti": {"coordination": 5.5, "bond_A": 1.98, "bader_charge_e": 2.36}, "Hf": {"coordination": 6.4, "bond_A": 2.108, "bader_charge_e": 2.73}, "Zr": {"coordination": 6.6, "bond_A": 2.125, "bader_charge_e": 2.69}, "O": {"coordination": 3.2, "bond_A": 2.106, "bader_charge_e": -1.34}}, "mean_anion_shifts_from_fluorite_A": {"tetragonal_along_a": 0.285, "polar_along_c": -0.121, "antipolar_along_c": 0.087}, "mean_stress_in_the_plane_GPa": -10.9}, "gap_eV": {"r²SCAN+rVV10": 3.47, "HSE06": 4.77}}}, "across the cation planes": {"motion": "The threefold oxygens go on through a plane of cations, by the Pbcm structure. That moves charge the opposite way to the other two routes.", "barrier_meV_per_formula_unit": {"r²SCAN+rVV10": 117.0, "r²SCAN": 129.7, "PBEsol": 117.7, "HSE06": 140.5}, "polarisation_uC_per_cm2": {"r²SCAN+rVV10": 65.4, "r²SCAN": 66.7, "PBEsol": 65.4, "LDA": 66.0}, "steepest_slope_as_a_field_there_and_back_MV_per_cm": {"r²SCAN+rVV10": [16.4, 15.4], "r²SCAN": [16.3, 16.2], "PBEsol": [17.1, 17.1]}, "reversed_state's_energy_meV_per_formula_unit": {"r²SCAN+rVV10": 0.5, "r²SCAN": 0.5, "PBEsol": 0.3, "LDA": 0.3}, "no_field": "In LDA the band takes another way, or is too irregular for one.", "r²SCAN+rVV10": {"anions'_mean_travel_against_the_cations_A": 0.671, "effective_charge_of_an_anion_over_that_travel_e": -1.97, "images": {"charge_switched_uC_per_cm2": [0.0, 8.6, 18.8, 31.6, 45.6, 60.3, 86.0, 99.3, 111.9, 122.2, 130.9], "energy_meV_per_formula_unit": [0.0, 9.7, 37.3, 78.9, 109.7, 117.1, 106.0, 76.1, 38.3, 10.0, 0.5], "largest_force_left_eV_per_A": 0.08}}, "top": {"r²SCAN+rVV10": {"a_b_c_A": [5.138, 4.918, 5.078], "volume_per_cation_site_A3": 32.08, "by_element": {"Ti": {"coordination": 5.6, "bond_A": 1.983, "bader_charge_e": 2.34}, "Hf": {"coordination": 6.4, "bond_A": 2.116, "bader_charge_e": 2.71}, "Zr": {"coordination": 6.4, "bond_A": 2.128, "bader_charge_e": 2.67}, "O": {"coordination": 3.2, "bond_A": 2.102, "bader_charge_e": -1.34}}, "mean_anion_shifts_from_fluorite_A": {"tetragonal_along_a": 0.393, "polar_along_c": 0.611, "antipolar_along_c": 0.614}, "mean_stress_in_the_plane_GPa": -4.5}, "gap_eV": {"r²SCAN+rVV10": 3.45, "HSE06": 4.73}}}}, "easiest_uniform_route": {"r²SCAN+rVV10": "by the tetragonal structure or with the layers changing roles (within 2 meV)", "PBEsol": "by the tetragonal structure or with the layers changing roles (within 2 meV)", "HSE06": "by the tetragonal structure"}, "lowest_free_path_found": {"search": "PET-MAD relaxed 14 paths, towards 3 reversed states. The one that was kept, by its r²SCAN+rVV10 top, began as the route across the cation planes, taken by single rows of oxygen. It has 7 high summits in PET-MAD, of which r²SCAN+rVV10 refined 1.", "barrier_meV_per_formula_unit": {"r²SCAN+rVV10": 30.1, "r²SCAN": 30.5, "PBEsol": 27.4, "LDA": 30.5, "HSE06": 32.9}, "PET-MAD": {"deepest_well_on_the_way_under_both_polar_states_meV_per_formula_unit": 50}, "r²SCAN+rVV10": {"barrier_eV_per_cell": 0.96, "barrier_over_the_lowest_uniform_one": 0.45, "rows_of_oxygen_at_the_top": {"under a fifth of the way": 0, "on their way": 4, "over four fifths of the way": 4}}, "top": {"r²SCAN+rVV10": {"a_b_c_A": [5.138, 4.918, 5.13], "angles_deg": [92.3, 90.0, 90.0], "volume_per_cation_site_A3": 32.38, "by_element": {"Ti": {"coordination": 6.4, "bond_A": 2.023, "bader_charge_e": 2.35}, "Hf": {"coordination": 6.7, "bond_A": 2.113, "bader_charge_e": 2.72}, "Zr": {"coordination": 6.6, "bond_A": 2.121, "bader_charge_e": 2.68}, "O": {"coordination": 3.3, "bond_A": 2.106, "bader_charge_e": -1.34}}, "mean_anion_shifts_from_fluorite_A": {"tetragonal_along_a": 0.312, "polar_along_c": 0.856, "antipolar_along_c": 0.854}, "mean_stress_in_the_plane_GPa": -9.0}, "gap_eV": {"r²SCAN+rVV10": 3.44, "HSE06": 4.74}}}, "changes": {"from": "Hf0.5Zr0.5O2 with Ti on 6.25% of the cation sites, as a (001) film at 0% biaxial strain", "the barrier to uniform reversal by the tetragonal structure, in meV per formula unit": {"r²SCAN+rVV10": 5.9, "PBEsol": 3.2, "LDA": -0.3, "HSE06": 3.5, "methods_agree_on_the_sign": "too close to tell among these, but there is no value in r²SCAN"}, "the barrier to uniform reversal with the layers changing roles, in meV per formula unit": {"r²SCAN+rVV10": 11.2, "PBEsol": 8.1, "LDA": 1.7, "HSE06": 10.4, "methods_agree_on_the_sign": "too close to tell among these, but there is no value in r²SCAN", "note": "The other case's record lists a doubt on this."}, "the barrier to uniform reversal across the cation planes, in meV per formula unit": {"r²SCAN+rVV10": -21.0, "r²SCAN": -22.7, "PBEsol": -22.9, "HSE06": -28.5, "methods_agree_on_the_sign": "yes among these, but there is no value in LDA"}, "the barrier on the lowest free path found, in meV per formula unit": {"r²SCAN+rVV10": -3.4, "r²SCAN": -4.7, "PBEsol": -2.7, "LDA": -1.4, "HSE06": -4.6, "methods_agree_on_the_sign": "too close to tell"}, "the polarisation that reverses by the tetragonal structure, in μC/cm²": {"r²SCAN+rVV10": 8.0, "r²SCAN": 8.9, "PBEsol": 7.6, "LDA": 6.1, "methods_agree_on_the_sign": "yes"}, "the polarisation that reverses across the cation planes, in μC/cm²": {"r²SCAN+rVV10": -3.0, "r²SCAN": -4.0, "PBEsol": -2.5, "LDA": -1.0, "methods_agree_on_the_sign": "yes"}}, "r²SCAN+rVV10_structure_at_the_top_by_the_tetragonal_structure": {"cell_A": [[10.276, 0.0, 0.0], [0.0, 9.837, 0.0], [-0.014, 0.05, 10.249]], "fractional_positions": {"Ti": "0.9945 0.0003 0.0347; 0.2592 0.5018 0.2819", "Hf": "0.9944 0.0059 0.5265; 0.0082 0.2417 0.7813; 0.9910 0.5053 0.5305; 0.0057 0.7463 0.2797; 0.2434 0.2508 0.5281; 0.2411 0.7452 0.5244; 0.5073 0.2499 0.2812; 0.5043 0.2486 0.7791; 0.4925 0.5060 0.0284; 0.4939 0.5023 0.5285; 0.5066 0.7442 0.2781; 0.7587 0.0071 0.7803; 0.7405 0.2454 0.0259; 0.7432 0.2444 0.5286; 0.7430 0.7486 0.0299", "Zr": "0.0042 0.2475 0.2711; 0.9909 0.5036 0.0283; 0.0066 0.7533 0.7799; 0.2584 0.0070 0.2796; 0.2573 0.0006 0.7770; 0.2437 0.2478 0.0309; 0.2539 0.5021 0.7781; 0.2440 0.7425 0.0297; 0.4909 0.0052 0.0289; 0.4920 0.0033 0.5283; 0.5073 0.7467 0.7749; 0.7552 0.0006 0.2759; 0.7572 0.5021 0.2785; 0.7584 0.5054 0.7780; 0.7467 0.7505 0.5293", "O": "0.1422 0.1140 0.1539; 0.1062 0.1254 0.4052; 0.1439 0.1199 0.6545; 0.0985 0.1058 0.9105; 0.0863 0.3553 0.1206; 0.1671 0.3704 0.3714; 0.0900 0.3613 0.6276; 0.1605 0.3516 0.8747; 0.1489 0.6133 0.1650; 0.1026 0.6226 0.4088; 0.1429 0.6190 0.6542; 0.1064 0.6135 0.9061; 0.0825 0.8600 0.1195; 0.1556 0.8650 0.3765; 0.0928 0.8634 0.6265; 0.1683 0.8496 0.8710; 0.3940 0.1413 0.1507; 0.3567 0.1356 0.4015; 0.3935 0.1362 0.6492; 0.3532 0.1320 0.9000; 0.3326 0.3993 0.1434; 0.4087 0.3879 0.3873; 0.3429 0.3875 0.6381; 0.4062 0.3821 0.8939; 0.3978 0.6435 0.1405; 0.3494 0.6303 0.3881; 0.3928 0.6367 0.6403; 0.3567 0.6322 0.8945; 0.3344 0.8956 0.1282; 0.4076 0.8843 0.3824; 0.3410 0.8882 0.6299; 0.4149 0.8887 0.8808; 0.6439 0.1179 0.1500; 0.6053 0.1161 0.4002; 0.6443 0.1153 0.6515; 0.6044 0.1171 0.9000; 0.5871 0.3620 0.1311; 0.6606 0.3596 0.3815; 0.5891 0.3587 0.6301; 0.6582 0.3627 0.8808; 0.6446 0.6165 0.1501; 0.6036 0.6143 0.3997; 0.6436 0.6158 0.6486; 0.6060 0.6169 0.9009; 0.5901 0.8625 0.1320; 0.6575 0.8595 0.3798; 0.5934 0.8617 0.6292; 0.6654 0.8612 0.8800; 0.8974 0.1264 0.1373; 0.8548 0.1358 0.3922; 0.8946 0.1368 0.6430; 0.8518 0.1475 0.8888; 0.8398 0.3807 0.1352; 0.9151 0.3907 0.3809; 0.8365 0.3917 0.6273; 0.9131 0.3955 0.8765; 0.8941 0.6317 0.1513; 0.8547 0.6344 0.3991; 0.8945 0.6352 0.6511; 0.8561 0.6421 0.8999; 0.8433 0.8839 0.1378; 0.9062 0.8851 0.3912; 0.8463 0.8865 0.6441; 0.9187 0.9016 0.8937"}}, "notes_on_the_results": {"doubts": ["In r²SCAN the band by the tetragonal structure settled on another way than in r²SCAN+rVV10, so its top (93.2 meV per formula unit) isn't counted as this route's barrier.", "In LDA the band across the cation planes settled on another way than in r²SCAN+rVV10, so its top (115.3 meV per formula unit) isn't counted as this route's barrier.", "In PET-MAD the free path passes through a structure 50 meV per formula unit below both polar states. The barrier that is given counts from the start, and the climb out of that structure is larger."]}, "run_times": ["tighter r²SCAN+rVV10 relaxations of the phases in our DFT code, 7 runs (96 atoms): 58 to 152 s each on 8 vCPUs (AMD EPYC, AMD EPYC 9755, Intel Xeon).", "one route's r²SCAN+rVV10 relaxations and elastic bands in our DFT code, with starts and steps from PET-MAD, 3 runs (96 atoms): 951 to 1,808 s each on 8 vCPUs (AMD EPYC, Intel Xeon).", "a search for paths with PET-MAD, and its r²SCAN+rVV10 saddles in our DFT code, 2 runs (96 atoms): 1,226 to 1,248 s each on 16 vCPUs (Intel Xeon).", "r²SCAN+rVV10 single points in our DFT code, with a search for lower electronic states and Bader charges (96 atoms): 5,832 s on 8 vCPUs (Intel Xeon).", "the phases, bands and saddle relaxed again in r²SCAN, in our DFT code, with steps from PET-MAD (96 atoms): 3,400 s on 8 vCPUs (Intel Xeon).", "tighter r²SCAN relaxations of the phases in our DFT code (96 atoms): 354 s on 8 vCPUs (AMD EPYC).", "r²SCAN single points in our DFT code, with a search for lower electronic states (96 atoms): 1,509 s on 8 vCPUs (Intel Xeon).", "the phases, bands and saddle relaxed again in PBEsol, in our DFT code, with steps from PET-MAD (96 atoms): 966 s on 8 vCPUs (AMD EPYC).", "tighter PBEsol relaxations of the phases in our DFT code (96 atoms): 481 s on 8 vCPUs (Intel Xeon).", "PBEsol single points in our DFT code, with a search for lower electronic states (96 atoms): 159 s on 8 vCPUs (AMD EPYC).", "the phases, bands and saddle relaxed again in LDA, in our DFT code, with steps from PET-MAD (96 atoms): 1,774 s on 8 vCPUs (Intel Xeon).", "tighter LDA relaxations of the phases in our DFT code (96 atoms): 310 s on 8 vCPUs (Intel Xeon).", "LDA single points in our DFT code, with a search for lower electronic states (96 atoms): 230 s on 8 vCPUs (Intel Xeon).", "HSE06 single points in our DFT code, with a search for lower electronic states (96 atoms): 4,851 s on 16 vCPUs (Intel Xeon).", "r²SCAN+rVV10 single points in our DFT code, with a search for lower electronic states and Berry phases (96 atoms): 3,397 s on 8 vCPUs (Intel Xeon).", "r²SCAN single points in our DFT code, with a search for lower electronic states and Berry phases (96 atoms): 2,474 s on 8 vCPUs (Intel Xeon).", "PBEsol single points in our DFT code, with a search for lower electronic states and Berry phases (96 atoms): 608 s on 8 vCPUs (Intel Xeon).", "LDA single points in our DFT code, with a search for lower electronic states and Berry phases (96 atoms): 547 s on 8 vCPUs (Intel Xeon)."]}